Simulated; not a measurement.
{"formula": "InAsSe3", "space_group": "Cmc2_1", "property": "Seebeck coefficient against doping and temperature", "of": {"carriers": "holes"}, "method": {"name": "Boltzmann equation at a constant relaxation time, on HSE06's bands with spin–orbit coupling, as our own script fitted them to its levels and r²SCAN's", "program": "The DFT code and BoltzTraP2 26.3.1", "known_error": "In our tests on 16 doped crystals with gaps under 1 eV in r²SCAN, it missed 66 measured coefficients by 20 μV/K in the median, and nine in ten by under 70. Our checks add no k-points between the lines that a note describes, so a value can occasionally be off by several times what they show, above all where many bands cross near an edge, as in a supercell."}, "notes": ["Each mass is that of one parabolic band with as many holes and the same conductivity or Seebeck coefficient.", "The values without an axis are for grains of all orientations side by side.", "While one sign of carrier conducts, the coefficient depends on how the relaxation time changes with energy, and not on its length. The second set of values has scattering in proportion to the density of states, which in doped crystals missed measurements by more, nearly always falling short, and sometimes had the wrong sign.", "The highest power factor is sought among the dopings of 10¹⁷ to 10²¹ per cm³ that give the coefficient the carriers' own sign, and leave the Fermi level within 0.5 eV of the gap.", "Doping only moves the Fermi level in the static crystal's bands, which is crude at 10²¹ per cm³. Phonon drag and polarons are left out, and whether the crystal can be so doped or so heated isn't calculated."], "caution": "Some of these results are doubtful; see the notes after them.", "values": {"net_doping_per_cm3": [1e+18, 1e+19, 1e+20, 1e+21], "seebeck_coefficient_microvolt_per_K": {"300 K": [469, 279, 152, 61], "600 K": [632, 436, 256, 100], "900 K": [684, 501, 308, 127]}, "seebeck_coefficient_with_scattering_by_density_of_states_microvolt_per_K": {"300 K": [388, 194, 34, 48], "600 K": [502, 306, 130, 63], "900 K": [527, 388, 203, 79]}, "seebeck_coefficient_by_axis_microvolt_per_K": {"a": {"300 K": [485, 297, 172, 65], "600 K": [653, 457, 273, 102], "900 K": [696, 511, 316, 126]}, "b": {"300 K": [449, 257, 130, 54], "600 K": [612, 417, 243, 110], "900 K": [663, 508, 319, 163]}, "c": {"300 K": [450, 258, 118, 45], "600 K": [587, 391, 213, 87], "900 K": [655, 468, 278, 120]}}, "conductivity_over_relaxation_time_1e18_per_ohm_m_s": {"300 K": [0.052, 0.52, 4.7, 37], "600 K": [0.043, 0.43, 4.1, 34], "900 K": [0.037, 0.37, 3.6, 31]}, "conductivity_over_relaxation_time_by_axis_1e18_per_ohm_m_s": {"a": {"300 K": [0.086, 0.86, 8.6, 85], "600 K": [0.084, 0.84, 8.4, 77], "900 K": [0.078, 0.77, 7.7, 69]}, "b": {"300 K": [0.011, 0.11, 0.83, 5.6], "600 K": [0.0077, 0.076, 0.69, 5.3], "900 K": [0.0065, 0.063, 0.61, 5.3]}, "c": {"300 K": [0.06, 0.59, 4.6, 19], "600 K": [0.037, 0.37, 3.2, 19], "900 K": [0.027, 0.26, 2.5, 17]}}, "undoped_seebeck_coefficient_microvolt_per_K": {"600 K": null, "900 K": null}, "undoped_seebeck_coefficient_with_scattering_by_density_of_states_microvolt_per_K": {"600 K": -833, "900 K": -554}, "undoped_seebeck_coefficient_by_axis_microvolt_per_K": {"a": {"600 K": null, "900 K": -248}, "b": {"600 K": null, "900 K": -559}, "c": {"600 K": null, "900 K": null}}, "undoped_conductivity_over_relaxation_time_1e18_per_ohm_m_s": {"600 K": 8.4e-05, "900 K": 0.0072}, "undoped_conductivity_over_relaxation_time_by_axis_1e18_per_ohm_m_s": {"a": {"600 K": 0.00016, "900 K": 0.014}, "b": {"600 K": null, "900 K": 0.003}, "c": {"600 K": null, "900 K": null}}, "undoped_carriers_of_each_sign_per_cm3": {"600 K": 600000000000000.0, "900 K": 6.1e+16}, "fermi_level_below_the_valence_band_top_eV": {"300 K": [-0.07, -0.01, 0.08, 0.23], "600 K": [-0.22, -0.1, 0.03, 0.21], "900 K": [-0.41, -0.23, -0.04, 0.19]}, "conductivity_mass_in_electron_masses": {"300 K": [0.54, 0.54, 0.61, 0.77], "600 K": [0.65, 0.66, 0.69, 0.83], "900 K": [0.77, 0.77, 0.79, 0.92]}, "seebeck_mass_in_electron_masses": {"300 K": [0.83, 0.86, 1.3, 2.1], "600 K": [1.5, 1.5, 1.7, 1.8], "900 K": [1.6, 1.6, 1.7, 1.6]}, "highest_power_factor_over_relaxation_time_1e10_W_per_m_K2_s": {"300 K": 19, "600 K": 40, "900 K": 54}, "doping_at_that_power_factor_per_cm3": {"300 K": 5e+20, "600 K": 5e+20, "900 K": 6e+20}, "seebeck_coefficient_at_that_power_factor_microvolt_per_K": {"300 K": 100, "600 K": 148, "900 K": 172}, "gap_of_these_bands_eV": 1.12}, "structure": {"cell": {"a": 3.855, "b": 19.414, "c": 6.598}, "sites": [["In", "4a", 0, 0.162, 0], ["As", "4a", 0, 0.3522, 0.0001], ["Se", "4a", 0, 0.0791, 0.3424], ["Se", "4a", 0, 0.2502, 0.6535], ["Se", "4a", 0, 0.4164, 0.3236]], "relaxed_in": "r²SCAN+rVV10", "starting_structure": "a calculated one from the Alexandria database"}, "ground_state": {"method": "r²SCAN+rVV10", "program": "dft", "energy_above_hull_meV_per_atom": 4, "magnetic_order": "none"}, "notes_on_the_results": {"notes": ["The bands are r²SCAN's, corrected by a fit to HSE06's own levels at 54 k-points. Near the edges the fit misses a point that is left out of it by about 4 meV, on average.", "The bands have a gap of 1.12 eV, against a gap of 0.88 eV in r²SCAN with spin–orbit coupling.", "Within 0.3 eV of their top, the valence bands have maxima at a point near k = (0.2, 0.99, 0) (2 valleys, in one spin–orbit branch), at a point near k = (0.2, 0.99, 0) (2 valleys, in one spin–orbit branch, 0.10 eV lower), at a point near k = (0.15, 1, 0.37) (4 valleys, in one spin–orbit branch, 0.12 eV lower), at a point near k = (0.14, 0.99, 0.38) (4 valleys, in one spin–orbit branch, 0.14 eV lower) and further off at other points. Here k is in the reciprocal axes of the conventional cell. Valleys with a barrier of under 15 meV between them count as one. Where the coupling parts the spins, a valley that is named for a point may lie beside it. Where two bands cross, the interpolation can make the crossing look like a valley.", "The sums count the calculated bands' states within 1.2 eV of the band edges, with BoltzTraP2's limit on the Fermi function's argument (fd._FD_XMAX) set to 60. For the second set, our script finds the mean squared velocity at each energy in bins of 0.005 meV, on up to eight randomly shifted k-meshes.", "BoltzTraP2 interpolated the bands from 1,532 k-points that symmetry leaves distinct, and misses further points near the edges by about 2 meV. The crystal's lattice planes lie up to 9.7 Å apart, so each k-point near a band edge was put on a line of 16 across the zone, at right angles to those planes. As a check, the sums were repeated with lines of half as many, and with a Fourier series that is smoother from one line to the next, each time with other random shifts. That changes the given tables of Seebeck coefficients and conductivities by 5% or less, with a coefficient's size taken as at least 86 μV/K and at most 500. Any that it changes by over 5%, or doesn't give, is null, as is an axis's coefficient wherever its conductivity is. So is any mass or power factor that rests on one, or itself changes by over 10%, or whose best doping isn't settled.", "The undoped crystal's own electrons and holes change the coefficient by 10 μV/K or more up to 10¹⁸ per cm³ at 900 K, and the second set's often at heavier doping and lower temperature too. Those values hang on the gap, and on giving electrons and holes the same relaxation time.", "The undoped values hang on the gap, and the coefficient above all on the assumption that electrons and holes have the same relaxation time. At 600 and 900 K they hold only for a perfect crystal, since a real one's defects can outnumber so few carriers. At 300 K so few carriers cross the gap that they aren't given.", "The remaining notes are on the crystal's structure and ground state.", "The crystal's relaxation moved far from the starting structure.", "At its size, the gap in r²SCAN+rVV10 is typically 20 to 40% too narrow, by our tests, and can be under half the real one."]}, "run_times": {"this_property": ["r²SCAN single point, 2 runs (10 atoms): 11 s (36 k-points) and 25 s (144 k-points) on 4 vCPUs (AMD EPYC).", "r²SCAN single point with band energies, 3 runs (10 atoms, 36 k-points): from 12 s (bands at 35 k-points) to 18 s (bands at 66 k-points) on 4 vCPUs (AMD EPYC), summing to 42 s.", "r²SCAN+SOC single point with band energies, 21 runs (10 atoms, 36 k-points): from 21 s (bands at 12 k-points) to 1.9 min (bands at 97 k-points) on 16 vCPUs, summing to 23 min.", "Gaussian-process model of a hybrid's correction to the bands, 4 runs: 3 to 4 s each on 4 vCPUs, summing to 14 s.", "HSE06+SOC single point with band energies, 7 runs (10 atoms, 36 k-points, bands at 6 k-points, light settings): 2.4 to 4.3 min each on 32 vCPUs, summing to 20 min.", "BoltzTraP2, band interpolation and Boltzmann transport, 3 runs (10 atoms, 18 bands): from 30 s (841 irreducible k-points) to 46 s (1,532 irreducible k-points) on 4 vCPUs (AMD EPYC), summing to 1.8 min.", "BoltzTraP2, band interpolation and search for valleys (10 atoms, 18 bands, 469 irreducible k-points): 16 s on 4 vCPUs (AMD EPYC).", "Together these used 17 vCPU-hours."]}}